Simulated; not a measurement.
{"title": "On β-ZrF₄(-111), one Zr atom takes 2 Cl in exchange for the surface's halide", "sort": "ligand exchange", "process": "A model of a step in thermal atomic layer etching. Materials and reagents are varied systematically, so this pair needn't be a known or workable etch.", "surface": "β-ZrF₄(-111). The reacting atom is one of the top Zr atoms, chosen for its low coordination. It starts with 6 F as neighbours, of which 1 F is terminal.", "notation": "Each energy is that of its equation's right side less the left, so it's negative where energy is released. What isn't in square brackets is a gas.", "series": [{"series": "On fluorides and fluorinated surfaces, a metal atom takes 2 Cl in exchange for the surface's halide", "what_changes": "the surface", "here": "β-ZrF₄(-111)"}, {"series": "On surfaces of ZrF₄, a metal atom takes 2 Cl in exchange for the surface's halide", "what_changes": "the face or the site", "here": "β-ZrF₄(-111)"}, {"series": "On β-ZrF₄(-111), one Zr atom takes 2 of an anionic ligand in exchange for the surface's halide", "what_changes": "the ligand", "here": "Cl"}, {"series": "On β-ZrF₄(-111), one Zr atom takes one Cl after another", "what_changes": "their number", "here": 2}], "method": {"slab": "The slab was cut from the crystal, at r²SCAN+rVV10's lattice, as a stoichiometric and nonpolar one whose ending the learned potential PET-MAD chose. Both its sides were relaxed in r²SCAN+rVV10 before its lowest atoms were held. For this record DFT relaxed all but the 40 held atoms of the slab's 135 (Zr₂₇F₁₀₈), in a periodic cell of 12.59 by 15.35 Å at 112° (1.80 nm²) that is 30 Å high.", "dft": "Plane-wave PAW DFT in our DFT code, with a cutoff of 570 eV (around which the plane waves fade out), the Γ point alone, Gaussian smearing of 0.02 eV and a dipole correction. Each gas is one molecule in a box, at the same cutoff. Structures were converged on r²SCAN+rVV10's own forces, to 0.03 eV/Å unless a doubt says otherwise, by our optimiser, in which a learned potential only chooses the next point. Each energy is then a single point with a search for lower electronic states, magnetic ones included. The values in HSE06-D3(BJ), rev-vdW-DF2, RPBE and ωB97M-V are such single points on r²SCAN+rVV10's structures, and not those methods' own minima or saddles. RPBE has no dispersion term, so can put a state that dispersion binds, as it does a large adsorbed molecule, far too high.", "search": "Each changed surface was searched with the potential PET-MAD-S 1.6, learned from r²SCAN without spin, with D3(BJ) added, in 144 to 480 relaxations from random starts, short hot dynamics, ligands placed anew and hops of anions. Only forms in which every ligand is whole and bonded to the reacting atom, and no other metal atom has moved by over 1.6 Å, were counted. Those counts include a deeper search, from new starts and with more moves of anions, for the surface with 2 Cl on its Zr atom and 2 F fewer and the surface without its Zr atom and 4 F. The vacancy was also searched without the limit on moves, which gained 0.1 eV at most. Molecules' shapes and spins were searched with the learned potential OrbMol-v2. DFT relaxed the lowest one or few of each, and its own lowest is given. A lower form may exist.", "crystal": "The bulk crystal is ZrF₄ in the space group C2/c, relaxed in r²SCAN+rVV10, with a 3×3×4 mesh of k-points."}, "known_errors": ["This sort missed our check against the temperatures at which chlorosilanes and TiCl₄ begin to etch fluoride powders, which tests only an order. Over 17 cases, the energy of an atom's whole removal from one flat face in r²SCAN+rVV10 put 28 of 38 like pairs (74%) in the measured order, where the mark was 75% and chance gives 50%. Those cases rest on seven slabs, and no other ligand or sort of surface was tested.", "A search with twice the effort and another seed led DFT to a form of one of the changed surfaces over 0.1 eV lower in 11 of 46 repeated cases (by up to 1.33 eV). Those repeats were made without any deeper search. On halides, slabs with 1.5 to 2.1 times the atoms changed 12 cases' energies by 0.076 eV on average (2.1% of their mean size), and by at most 0.22. VASP, on the same structures and where it found the same total moments, changed 26 cases' energies by 0.035 eV on average (1.3% of their mean size), and by at most 0.18. A finer k-mesh changed 24 cases' energies by 0.007 eV on average (0.2% of their mean size), and by at most 0.08.", "With two or more ligands on the atom, one search alone can miss a far lower form. ", "Molecules and crystals passed our check of the changes between like cases, against measured or tabulated enthalpies, which include the vibrations that these energies lack. r²SCAN+rVV10's mean errors, with their shares of the enthalpies' mean size, were 0.17 eV (5%) for 19 sublimations of halides, 0.10 eV (9%) for 13 gaseous dimers and adducts, 0.31 eV (33%) for 9 gas reactions that each exchange two to four F for Cl (half of it from InF₃ alone) and 0.33 eV (35%) for 4 reactions that form gaseous acetylacetonates. In the first two groups its values mostly lie above the enthalpies. On r²SCAN+rVV10's structures the four shares were 4, 8, 50 and 52% in HSE06-D3(BJ); 11, 10, 39 and 46% in rev-vdW-DF2; 43, 42, 41 and 53% in RPBE; 4, 5, 35 and 24% in ωB97M-V.", "Energies are electronic ones, extrapolated to no smearing, with no zero-point, thermal or entropy terms and no spin–orbit coupling. They hold for this slab and coverage, and the slab's size wasn't varied for this case.", "These are differences between minima. No barrier was calculated, nor any decomposition of the ligands, and each gas is the one written molecule, though some would condense or form larger ones."], "values": [{"quantity": "energy to take up the last ligand from its acid", "definition": "[the surface with 1 Cl on its Zr atom and 1 F fewer] + HCl → [the surface with 2 Cl on its Zr atom and 2 F fewer] + HF", "eV": {"r²SCAN+rVV10": 0.49, "HSE06-D3(BJ)": 0.36, "rev-vdW-DF2": 0.52, "RPBE": 0.73, "ωB97M-V": 0.52}, "agreement": "The 4 methods with dispersion agree on the sign, and span 0.16 eV, or 33% of r²SCAN+rVV10's value. RPBE, without dispersion, has the same sign as r²SCAN+rVV10."}, {"quantity": "energy for the atom to leave with its ligands", "definition": "[the surface with 2 Cl on its Zr atom and 2 F fewer] → [the surface without its Zr atom and 4 F] + ZrF₂Cl₂", "eV": {"r²SCAN+rVV10": 2.37, "HSE06-D3(BJ)": 2.16, "rev-vdW-DF2": 1.67, "RPBE": -0.09, "ωB97M-V": 2.36}, "agreement": "The 4 methods with dispersion agree on the sign, and span 0.70 eV, or 30% of r²SCAN+rVV10's value. RPBE, without dispersion, has the opposite sign to r²SCAN+rVV10."}, {"quantity": "energy for the atom to leave as its plain halide", "definition": "[the starting surface] → [the surface without its Zr atom and 4 F] + ZrF₄", "eV": {"r²SCAN+rVV10": 2.75, "HSE06-D3(BJ)": 2.41, "rev-vdW-DF2": 2.02, "RPBE": 0.52, "ωB97M-V": 2.74}, "agreement": "The 4 methods with dispersion agree on the sign, and span 0.73 eV, or 27% of r²SCAN+rVV10's value. RPBE, without dispersion, has the same sign as r²SCAN+rVV10."}, {"quantity": "energy of the whole removal from this site", "definition": "[the starting surface] + 2 HCl → [the surface without its Zr atom and 4 F] + ZrF₂Cl₂ + 2 HF", "eV": {"r²SCAN+rVV10": 3.14, "HSE06-D3(BJ)": 2.71, "rev-vdW-DF2": 2.48, "RPBE": 1.0, "ωB97M-V": 3.18}, "agreement": "The 4 methods with dispersion agree on the sign, and span 0.70 eV, or 22% of r²SCAN+rVV10's value. RPBE, without dispersion, has the same sign as r²SCAN+rVV10."}, {"quantity": "energy of the whole removal from the bulk crystal", "definition": "[one Zr atom's share of the bulk crystal] + 2 HCl → ZrF₂Cl₂ + 2 HF", "eV": {"r²SCAN+rVV10": 2.98, "HSE06-D3(BJ)": 2.58, "rev-vdW-DF2": 2.35, "RPBE": 0.85, "ωB97M-V": 3.06}, "agreement": "The 4 methods with dispersion agree on the sign, and span 0.71 eV, or 24% of r²SCAN+rVV10's value. RPBE, without dispersion, has the same sign as r²SCAN+rVV10."}, {"quantity": "energy to take up the last ligand from another reagent", "definition": "[the surface with 1 Cl on its Zr atom and 1 F fewer] + SiCl₄ → [the surface with 2 Cl on its Zr atom and 2 F fewer] + SiFCl₃", "eV": {"r²SCAN+rVV10": -0.05, "HSE06-D3(BJ)": -0.08, "rev-vdW-DF2": 0.04, "RPBE": 0.27, "ωB97M-V": 0.0}, "agreement": "The 4 methods with dispersion disagree on the sign, and span 0.12 eV. RPBE, without dispersion, has the opposite sign to r²SCAN+rVV10."}, {"quantity": "energy of the whole removal from this site by that reagent", "definition": "[the starting surface] + 2 SiCl₄ → [the surface without its Zr atom and 4 F] + ZrF₂Cl₂ + 2 SiFCl₃", "eV": {"r²SCAN+rVV10": 2.05, "HSE06-D3(BJ)": 1.84, "rev-vdW-DF2": 1.52, "RPBE": 0.08, "ωB97M-V": 2.13}, "agreement": "The 4 methods with dispersion agree on the sign, and span 0.61 eV, or 30% of r²SCAN+rVV10's value. RPBE, without dispersion, has the same sign as r²SCAN+rVV10."}], "states": {"about": "All of these are r²SCAN+rVV10's, unless a key names another method. An atom's number is its place in the cell, and a bonded neighbour is any atom within about 1.3 times the sum of the covalent radii. A slab's gap and edges are those of the whole thin slab at its k-points, surface states and underside included, so they aren't the material's own. Where a molecule has no bound empty level, its LUMO is a state of its box. The dipole is the whole cell's, and is positive where its positive end is on top. Numbers differ from state to state. Positions are those of the reacting atom, its ligands and their bonded neighbours, or of the atoms around a vacancy, with the vacuum along +z.", "each": [{"state": "the starting surface", "formula": "Zr₂₇F₁₀₈", "bonded_neighbours_Å": {"Zr17": "F112 1.88, F49 1.99, F70 2.06, F61 2.09, F73 2.10, F77 2.11"}, "bonds_that_tie_it_to_the_surface_Å": {"Zr17": [1.99, 2.06, 2.09, 2.1, 2.11]}, "bader_charges_e": {"Zr17": 2.89}, "gap_eV": {"r²SCAN+rVV10": 5.53, "HSE06-D3(BJ)": 7.02}, "band_edges_from_the_vacuum_eV": {"r²SCAN+rVV10": {"highest_filled": -10.1, "lowest_empty": -4.57}, "HSE06-D3(BJ)": {"highest_filled": -11.23, "lowest_empty": -4.21}}, "dipole_e_Å": 0.5, "positions_Å": "Zr17 1.14 2.70 14.74; F49 -0.49 1.56 14.67; F61 -0.09 4.36 14.44; F70 2.49 1.14 14.52; F73 2.74 4.02 14.41; F77 0.91 2.79 12.64; F112 1.22 2.90 16.60"}, {"state": "the surface with 1 Cl on its Zr atom and 1 F fewer", "formula": "Zr₂₇ClF₁₀₇", "other_starts_relaxed_by_dft_lie_higher_by_eV": [0.21, 0.29, 0.39], "bonded_neighbours_Å": {"Zr17": "F49 1.98, F70 2.06, F61 2.09, F73 2.09, F77 2.11, Cl135 2.33"}, "bonds_that_tie_it_to_the_surface_Å": {"Zr17": [1.98, 2.06, 2.09, 2.09, 2.11]}, "ligands'_bonds_to_metal_atoms_Å": ["Cl: Cl135–Zr17 2.33"], "rise_from_its_starting_place_Å": 0.01, "bader_charges_e": {"Zr17": 2.8, "Cl135": -0.58}, "gap_eV": {"r²SCAN+rVV10": 4.58, "HSE06-D3(BJ)": 5.62}, "dipole_e_Å": 0.51}, {"state": "the surface with 2 Cl on its Zr atom and 2 F fewer", "formula": "Zr₂₇Cl₂F₁₀₆", "other_starts_relaxed_by_dft_lie_higher_by_eV": [0.09, 0.24, 0.25], "bonded_neighbours_Å": {"Zr17": "F110 2.06, F69 2.07, F60 2.08, F75 2.09, Cl134 2.33, Cl135 2.45"}, "bonds_that_tie_it_to_the_surface_Å": {"Zr17": [2.06, 2.07, 2.08, 2.09]}, "ligands'_bonds_to_metal_atoms_Å": ["Cl: Cl134–Zr17 2.33", "Cl: Cl135–Zr5 2.77, Cl135–Zr17 2.45"], "rise_from_its_starting_place_Å": 0.11, "bader_charges_e": {"Zr17": 2.73, "Cl134": -0.57, "Cl135": -0.62, "sum over the ligands": -1.19}, "gap_eV": {"r²SCAN+rVV10": 4.35, "HSE06-D3(BJ)": 5.38}, "band_edges_from_the_vacuum_eV": {"r²SCAN+rVV10": {"highest_filled": -8.92, "lowest_empty": -4.57}, "HSE06-D3(BJ)": {"highest_filled": -9.58, "lowest_empty": -4.2}}, "dipole_e_Å": 0.49, "positions_Å": "Zr5 -2.80 0.65 13.86; Zr17 1.28 2.81 14.84; F60 -0.05 4.37 14.48; F69 2.54 1.19 14.56; F75 0.84 2.65 12.81; F110 2.83 4.06 14.29; Cl134 1.72 3.27 17.09; Cl135 -0.62 1.37 15.40"}, {"state": "HCl", "formula": "HCl", "bonded_neighbours_Å": {"H1": "Cl2 1.28"}, "bader_charges_e": {"H1": 0.29, "Cl2": -0.29}}, {"state": "HF", "formula": "HF", "bonded_neighbours_Å": {"H1": "F2 0.92"}, "bader_charges_e": {"H1": 0.72, "F2": -0.72}}, {"state": "the surface without its Zr atom and 4 F", "formula": "Zr₂₆F₁₀₄", "other_starts_relaxed_by_dft_lie_higher_by_eV": [0.15, 0.15, 0.18, 0.33], "bonded_neighbours_Å": {"F58": "Zr11 1.89", "F73": "Zr9 2.07, Zr12 2.27", "F67": "Zr14 1.88", "F107": "Zr10 1.88", "Zr11": "F58 1.89, F71 2.02, F105 2.02, F70 2.05, F44 2.08, F59 2.09", "Zr10": "F107 1.88, F55 2.07, F75 2.08, F56 2.09, F57 2.11, F52 2.13, F110 2.28", "Zr5": "F113 1.87, F95 1.99, F102 2.05, F40 2.07, F38 2.07, F94 2.14", "Zr12": "8 F at 2.07 to 2.27"}, "gap_eV": {"r²SCAN+rVV10": 5.57, "HSE06-D3(BJ)": 7.06}, "dipole_e_Å": 0.59, "positions_Å": "Zr5 -2.68 0.66 13.76; Zr10 4.08 5.87 13.94; Zr11 -1.80 5.21 13.11; Zr12 3.36 3.15 10.77; F58 -1.34 3.99 14.48; F67 3.82 1.12 14.95; F73 1.38 3.25 11.87; F107 3.25 5.22 15.50"}, {"state": "ZrF₂Cl₂", "formula": "ZrCl₂F₂", "bonded_neighbours_Å": {"Zr1": "F2 1.88, F3 1.88, Cl5 2.34, Cl4 2.34"}, "bader_charges_e": {"Zr1": 2.57, "F2": -0.67, "F3": -0.67, "Cl4": -0.61, "Cl5": -0.61}, "homo_lumo_gap_eV": {"r²SCAN+rVV10": 5.82, "HSE06-D3(BJ)": 6.76}, "positions_Å": "Zr1 8.02 7.86 7.96; F2 9.40 6.74 7.32; F3 6.59 6.77 8.53; Cl4 8.82 9.12 9.76; Cl5 7.30 9.26 6.23"}, {"state": "ZrF₄", "formula": "ZrF₄", "bonded_neighbours_Å": {"Zr1": "F5 1.90, F3 1.90, F2 1.90, F4 1.90"}, "bader_charges_e": {"Zr1": 2.75, "F5": -0.69}}, {"state": "SiCl₄", "formula": "SiCl₄", "bonded_neighbours_Å": {"Si1": "Cl3 2.02, Cl2 2.02, Cl5 2.02, Cl4 2.02"}, "bader_charges_e": {"Si1": 3.03, "Cl5": -0.76}}, {"state": "SiFCl₃", "formula": "SiCl₃F", "bonded_neighbours_Å": {"Si1": "F2 1.57, Cl3 2.01, Cl4 2.01, Cl5 2.01"}, "bader_charges_e": {"Si1": 3.14, "F2": -0.86, "Cl5": -0.76}}]}, "run_times": ["r²SCAN+rVV10 relaxation in our DFT code, with the learned potential PET-MAD choosing the steps, 19 runs (130 to 135 atoms): 48 to 155 s each on 16 vCPUs (AMD EPYC, Intel Xeon).", "r²SCAN+rVV10 single point in our DFT code, with a search for lower electronic states, 19 runs (130 to 135 atoms): 89 to 248 s each on 16 vCPUs (AMD EPYC, Intel Xeon).", "search for low forms with the learned potential PET-MAD and D3(BJ), 7 runs (130 to 135 atoms): 1,232 to 4,085 s each on 16 vCPUs (AMD EPYC, Intel Xeon).", "search for low forms with the learned potential PET-MAD and D3(BJ) (135 atoms): 2,997 s on 32 vCPUs (AMD EPYC).", "rev-vdW-DF2 single point in our DFT code, with a search for lower electronic states, 5 runs (130 to 135 atoms): 48 to 75 s each on 16 vCPUs (AMD EPYC).", "RPBE single point in our DFT code, with a search for lower electronic states, 5 runs (130 to 135 atoms): 39 to 67 s each on 16 vCPUs (AMD EPYC).", "HSE06-D3(BJ) single point in our DFT code, with a search for lower electronic states, 3 runs (130 to 135 atoms): 20 to 23 s each on one H200.", "ωB97M-V single point in our DFT code, with a search for lower electronic states (135 atoms): 58 s on one H100.", "HSE06-D3(BJ) single point in our DFT code, with a search for lower electronic states, 2 runs (135 atoms): 727 to 1,202 s each on 16 vCPUs (Intel Xeon).", "ωB97M-V single point in our DFT code, with a search for lower electronic states, 2 runs (135 atoms): 4,753 to 5,735 s each on 16 vCPUs (AMD EPYC 9755, Intel Xeon).", "search for a molecule's low forms with the learned potential OrbMol-v2, 6 runs (2 to 5 atoms): 9 to 18 s each on 8 vCPUs (AMD EPYC, Intel Xeon).", "r²SCAN+rVV10 relaxation of a molecule in our DFT code, with the learned potential OrbMol-v2 choosing the steps, 6 runs (2 to 5 atoms): 12 to 17 s each on 16 vCPUs (AMD EPYC).", "r²SCAN+rVV10 single point of a molecule in our DFT code, with a search for lower electronic states, 6 runs (2 to 5 atoms): 31 to 46 s each on 8 vCPUs (AMD EPYC).", "rev-vdW-DF2 single point of a molecule in our DFT code, with a search for lower electronic states, 6 runs (2 to 5 atoms): 18 to 26 s each on 8 vCPUs (AMD EPYC).", "RPBE single point of a molecule in our DFT code, with a search for lower electronic states, 6 runs (2 to 5 atoms): 9 to 12 s each on 8 vCPUs (AMD EPYC).", "HSE06-D3(BJ) single point of a molecule in our DFT code, with a search for lower electronic states, 4 runs (2 to 5 atoms): 17 to 28 s each on 8 vCPUs (AMD EPYC).", "ωB97M-V single point of a molecule in our DFT code, with a search for lower electronic states, 4 runs (2 to 5 atoms): 60 to 99 s each on 8 vCPUs (AMD EPYC).", "ωB97M-V single point in our DFT code, with a search for lower electronic states, 2 runs (130 atoms): 57 to 63 s each on one H200.", "HSE06-D3(BJ) single point of a molecule in our DFT code, with a search for lower electronic states, 2 runs (5 atoms): 12 s each on one H200.", "ωB97M-V single point of a molecule in our DFT code, with a search for lower electronic states (5 atoms): 14 s on one H100.", "ωB97M-V single point of a molecule in our DFT code, with a search for lower electronic states (5 atoms): 14 s on one H200.", "r²SCAN+rVV10 single point of the bulk crystal in our DFT code, with a search for lower electronic states (30 atoms): 18 s on 16 vCPUs (AMD EPYC).", "rev-vdW-DF2 single point of the bulk crystal in our DFT code, with a search for lower electronic states (30 atoms): 11 s on 16 vCPUs (AMD EPYC).", "RPBE single point of the bulk crystal in our DFT code, with a search for lower electronic states (30 atoms): 10 s on 16 vCPUs (AMD EPYC).", "HSE06-D3(BJ) single point of the bulk crystal in our DFT code, with a search for lower electronic states (30 atoms): 23 s on one H200.", "ωB97M-V single point of the bulk crystal in our DFT code, with a search for lower electronic states (30 atoms): 36 s on one H200."]}